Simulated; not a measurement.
{"material": "amorphous SiO₂/largely crystalline HfO₂ with an oxide layer of 50% Bi and 50% Rb", "family": "dipole layers between amorphous silica and largely crystalline hafnia", "design": {"dopant": "Rb", "codopant": "Bi", "share": 50}, "added_cations_1e14_per_cm2": {"Bi": 3.63, "Rb": 3.63}, "method": "Learned potentials made this structure. NEP89 quenched the two films, and PET-MAD relaxed them, and then, with every mass set to 25 u, melted the middle of the stack at 5000 K, held it at 3200 K for 4.5 ps, cooled it to 1400 K in 9 ps and then to 100 K, and relaxed it. r²SCAN at 500 eV (PAW, Γ point, dipole correction) then relaxed it for up to 12 steps, towards 0.12 eV/Å. Atoms tagged 0 stayed where the potentials put them, and those tagged 2 moved as one body. The undoped stacks' and crystalline oxides' values were calculated beforehand in the DFT code, with the same PAW files. A threshold shift is the vacuum step of a blank, which is the same stack with a layer of HfO₂, less this stack's.", "check_against_measurements": "This method missed its check: for six elements, differences between mean shifts were 0.32 V off, where 0.25 was allowed and predicting no change gives 0.44. That supports a large change's direction, and not its size. The other quantities are unchecked. No measured shift was compared for Bi. No measured shift was compared for Rb.", "limits": "There is no silicon channel, gate metal or fixed charge, and the layer was put at the interface by hand. The potentials have no explicit long-range electrostatics. PET-MAD's energies favour large dipoles more than r²SCAN's do, so it probably exaggerates differences between layers. The slab's free faces can set its gap. The melt's height is fixed by an assumed volume for each oxide, which the added thickness mostly repeats.", "note": "This is one small glass. Its step scatters from glass to glass by 0.6 to 1.2 V, depending on the layer, so only the mean of many is a prediction. A state's shares are as the DFT code divides it among the atoms, and another division would give other shares.", "zero_of_the_shifts": "The blank only adds HfO₂ to HfO₂, which should shift nothing, yet its vacuum step lies 0.26 ± 0.05 V from that of the stack with no layer, for an unknown cause. So the zero of these shifts is unsure by about that much, and those from the blank were mostly more negative than the measured ones.", "threshold_shift_of_all_cells_V": {"mean": -1.422, "standard_error": 0.084, "cells": 125, "mean_from_the_stack_with_no_layer": -1.171}, "r2SCAN": {"vacuum_step_hafnia_less_silica_eV": -0.225, "slab_gap_eV": 3.637, "highest_filled_state_shares": {"O": 0.95, "Si": 0.0, "Hf": 0.05, "Bi": 0.0, "Rb": 0.0}, "lowest_empty_state_shares": {"O": 0.45, "Si": 0.02, "Hf": 0.03, "Bi": 0.48, "Rb": 0.02}, "threshold_shift_V": -1.041, "largest_force_left_eV_per_angstrom": 0.115, "dopants": {"Bi": {"effective_coordination_number": 3.46, "oxygen_bond_angstrom": 2.199, "share_of_its_oxygens_on_Si": 0.38, "share_of_its_oxygens_on_Hf": 0.54}, "Rb": {"effective_coordination_number": 5.19, "oxygen_bond_angstrom": 2.97, "share_of_its_oxygens_on_Si": 0.52, "share_of_its_oxygens_on_Hf": 0.48}}, "Si_O_Si_bridges": 44, "oxygens_on_one_Si": 8, "O_O_bonds": 0}, "structure_from_the_learned_potentials": {"cell_angstrom": [10.5, 10.5, 30.0], "elements": "O O Si O O O O O O Si Si O Si Si Si O O O Si O O O Si O O O Si Si O O Si O O O Si O Si O O Si O O O O O Si O Si O Si Si O O Si Si Si O O O O O Si O O O O Si Si O O O O Hf O O Hf Hf O O Hf O O O Hf O O O O O O O O O Hf O O O Hf Hf O O Hf O Hf O O Hf O Hf O Hf O O O Hf O Hf Hf O O O O O Hf Hf O Hf Hf Hf Hf O O O O O O Hf O O O O Hf O O O Bi Rb O O Bi O O Rb Rb Bi Bi O O Rb O", "tags": "0111101110000010111110111110000101101110001000100110001101101110110101012112212111112221121122221122211112222121211112222211211211111122112222221111111111111111", "positions_angstrom": [[4.499, 5.243, 8.283], [2.091, 2.478, 9.798], [6.624, 5.186, 11.542], [5.71, 9.463, 14.092], [2.906, 0.597, 11.944], [5.368, 9.921, 8.113], [5.974, 3.805, 17.021], [9.58, 0.03, 10.633], [0.089, 6.531, 10.061], [0.792, 3.009, 8.934], [7.914, 2.068, 6.659], [8.447, 5.785, 8.792], [2.76, 0.124, 5.919], [0.438, 2.083, 6.149], [8.963, 6.518, 10.126], [2.792, 8.955, 5.505], [2.489, 8.641, 12.247], [8.605, 8.082, 10.375], [1.401, 6.079, 10.888], [8.19, 5.677, 11.313], [10.227, 8.74, 12.47], [0.823, 3.657, 5.764], [3.408, 9.678, 11.419], [6.23, 1.209, 10.092], [7.658, 9.588, 12.272], [8.357, 2.005, 11.724], [1.935, 1.506, 12.897], [3.788, 9.513, 8.306], [1.086, 4.467, 8.215], [6.609, 2.054, 5.654], [2.963, 7.455, 6.336], [2.869, 6.424, 10.21], [4.731, 3.863, 6.029], [6.452, 3.601, 11.244], [4.215, 5.523, 9.849], [4.02, 1.155, 5.5], [2.548, 3.443, 11.01], [1.164, 6.548, 12.419], [5.007, 9.432, 11.665], [8.201, 5.135, 7.336], [9.337, 1.757, 5.906], [6.716, 5.608, 6.766], [0.431, 1.623, 12.219], [8.079, 3.522, 7.363], [2.84, 0.066, 7.538], [6.01, 0.874, 8.529], [5.601, 6.039, 10.561], [5.057, 2.26, 6.187], [9.622, 5.495, 6.565], [9.78, 1.587, 11.085], [6.778, 2.038, 11.389], [3.342, 8.028, 7.813], [1.396, 0.926, 5.459], [5.08, 5.308, 6.754], [1.154, 8.072, 13.044], [7.292, 2.834, 17.061], [7.493, 1.018, 7.85], [1.316, 8.043, 14.607], [6.282, 5.452, 13.088], [1.676, 6.366, 6.353], [3.934, 4.12, 10.598], [6.131, 10.069, 12.664], [10.007, 2.668, 9.881], [4.261, 6.503, 5.956], [3.29, 9.561, 9.833], [7.198, 1.509, 16.158], [0.707, 5.04, 6.702], [9.041, 9.229, 11.451], [0.707, 1.94, 7.731], [1.304, 4.483, 11.005], [5.08, 1.998, 7.8], [6.078, 1.211, 12.619], [9.087, 4.789, 23.002], [5.614, 10.336, 20.869], [4.076, 6.498, 15.706], [3.836, 2.203, 24.108], [7.336, 2.204, 24.11], [3.833, 2.561, 18.783], [5.585, 6.152, 24.483], [2.022, 9.028, 19.354], [2.099, 10.333, 20.919], [3.225, 7.549, 18.42], [9.086, 7.593, 20.618], [9.143, 9.06, 19.071], [0.332, 8.926, 22.726], [9.088, 3.347, 24.532], [3.835, 8.925, 22.723], [0.457, 10.373, 18.916], [5.604, 2.336, 20.618], [3.839, 6.204, 22.524], [3.964, 5.092, 18.885], [0.386, 2.638, 18.769], [7.33, 8.924, 22.725], [9.08, 10.038, 23.01], [7.333, 6.205, 22.524], [9.081, 0.904, 24.482], [0.276, 5.163, 18.871], [0.293, 6.466, 20.413], [5.583, 10.042, 23.012], [7.34, 3.675, 22.716], [2.084, 3.345, 24.526], [0.353, 1.266, 20.383], [5.559, 5.082, 20.882], [5.529, 3.793, 19.186], [9.098, 5.08, 20.851], [0.336, 6.206, 22.523], [5.588, 4.792, 23.001], [5.584, 0.907, 24.489], [0.332, 7.448, 24.112], [9.097, 10.343, 20.818], [3.834, 7.45, 24.112], [2.104, 2.324, 20.59], [9.08, 8.593, 24.537], [5.419, 7.584, 20.343], [9.184, 3.879, 19.066], [2.089, 5.039, 20.757], [7.348, 6.462, 20.41], [0.334, 2.202, 24.106], [2.083, 6.15, 24.479], [3.838, 3.674, 22.714], [2.084, 0.903, 24.479], [0.332, 0.955, 22.523], [7.334, 10.369, 18.928], [7.373, 1.211, 20.431], [7.33, 7.449, 24.114], [0.386, 7.861, 18.846], [2.111, 3.802, 19.006], [2.083, 10.037, 23.007], [5.697, 9.191, 19.14], [3.757, 6.397, 20.392], [2.09, 7.612, 20.779], [9.077, 2.389, 20.515], [7.28, 2.493, 18.708], [9.068, 9.302, 17.081], [3.841, 0.955, 22.525], [2.083, 8.592, 24.535], [3.822, 1.208, 20.38], [6.776, 7.052, 15.252], [7.331, 0.955, 22.526], [0.336, 3.675, 22.712], [5.581, 8.596, 24.541], [2.087, 4.789, 23.001], [9.084, 6.152, 24.481], [5.586, 3.349, 24.527], [2.66, 2.952, 12.538], [5.174, 7.162, 13.88], [4.038, 3.256, 15.113], [7.374, 7.823, 18.832], [5.676, 8.93, 17.072], [2.101, 6.478, 16.739], [2.165, 4.422, 17.017], [1.96, 1.22, 14.428], [10.48, 1.339, 16.317], [3.295, 9.843, 15.775], [5.839, 6.621, 17.09], [7.387, 9.797, 15.953], [3.803, 10.164, 18.956], [7.33, 5.064, 18.985], [9.008, 5.446, 14.367], [8.72, 3.618, 16.985]]}, "structure_after_r2SCAN": {"cell_angstrom": [10.5, 10.5, 30.0], "elements": "O O Si O O O O O O Si Si O Si Si Si O O O Si O O O Si O O O Si Si O O Si O O O Si O Si O O Si O O O O O Si O Si O Si Si O O Si Si Si O O O O O Si O O O O Si Si O O O O Hf O O Hf Hf O O Hf O O O Hf O O O O O O O O O Hf O O O Hf Hf O O Hf O Hf O O Hf O Hf O Hf O O O Hf O Hf Hf O O O O O Hf Hf O Hf Hf Hf Hf O O O O O O Hf O O O O Hf O O O Bi Rb O O Bi O O Rb Rb Bi Bi O O Rb O", "tags": "0111101110000010111110111110000101101110001000100110001101101110110101012112212111112221121122221122211112222121211112222211211211111122112222221111111111111111", "positions_angstrom": [[4.499, 5.243, 8.283], [2.099, 2.453, 9.776], [6.685, 5.226, 11.589], [5.832, 9.428, 14.071], [2.919, 0.587, 12.051], [5.368, 9.921, 8.113], [5.821, 4.649, 17.113], [9.636, 0.024, 10.581], [0.126, 6.524, 10.032], [0.792, 3.009, 8.934], [7.914, 2.068, 6.659], [8.447, 5.785, 8.792], [2.76, 0.124, 5.919], [0.438, 2.083, 6.149], [9.0, 6.515, 10.108], [2.792, 8.955, 5.505], [2.483, 8.636, 12.224], [8.64, 8.085, 10.289], [1.435, 6.06, 10.858], [8.25, 5.689, 11.306], [10.225, 8.69, 12.396], [0.823, 3.657, 5.764], [3.409, 9.698, 11.434], [6.218, 1.259, 10.085], [7.679, 9.58, 12.165], [8.372, 1.961, 11.698], [1.931, 1.571, 12.921], [3.788, 9.513, 8.306], [1.086, 4.467, 8.215], [6.609, 2.054, 5.654], [2.963, 7.455, 6.336], [2.916, 6.407, 10.212], [4.731, 3.863, 6.029], [6.491, 3.624, 11.362], [4.261, 5.505, 9.859], [4.02, 1.155, 5.5], [2.581, 3.424, 10.975], [1.201, 6.522, 12.389], [5.004, 9.435, 11.674], [8.201, 5.135, 7.336], [9.337, 1.757, 5.906], [6.716, 5.608, 6.766], [0.454, 1.633, 12.187], [8.079, 3.522, 7.363], [2.84, 0.066, 7.538], [6.01, 0.874, 8.529], [5.648, 6.011, 10.559], [5.057, 2.26, 6.187], [9.622, 5.495, 6.565], [9.8, 1.576, 11.062], [6.79, 2.049, 11.406], [3.342, 8.028, 7.813], [1.396, 0.926, 5.459], [5.08, 5.308, 6.754], [1.148, 8.049, 12.986], [7.113, 3.612, 17.152], [7.493, 1.018, 7.85], [1.237, 8.029, 14.558], [6.382, 5.609, 13.109], [1.676, 6.366, 6.353], [3.973, 4.082, 10.556], [6.18, 10.046, 12.628], [10.007, 2.674, 9.871], [4.261, 6.503, 5.956], [3.293, 9.612, 9.839], [6.87, 2.311, 16.248], [0.707, 5.04, 6.702], [9.066, 9.222, 11.372], [0.707, 1.94, 7.731], [1.338, 4.466, 10.947], [5.08, 1.998, 7.8], [6.111, 1.185, 12.621], [8.959, 5.558, 23.062], [5.479, 11.068, 20.904], [3.976, 6.979, 15.857], [3.708, 2.971, 24.168], [7.208, 2.972, 24.17], [3.731, 3.286, 18.878], [5.457, 6.92, 24.543], [1.896, 9.766, 19.393], [1.972, 11.081, 20.963], [3.107, 8.285, 18.503], [8.972, 8.362, 20.693], [9.007, 9.818, 19.127], [0.204, 9.694, 22.786], [8.96, 4.115, 24.592], [3.707, 9.693, 22.783], [0.33, 11.127, 18.961], [5.466, 3.079, 20.746], [3.712, 6.972, 22.584], [3.812, 5.827, 18.939], [0.243, 3.375, 18.854], [7.202, 9.692, 22.785], [8.952, 10.806, 23.069], [7.206, 6.973, 22.584], [8.953, 1.672, 24.542], [0.172, 5.906, 18.922], [0.17, 7.229, 20.47], [5.455, 10.81, 23.072], [7.212, 4.443, 22.776], [1.957, 4.113, 24.586], [0.212, 1.999, 20.445], [5.426, 5.84, 20.943], [5.38, 4.524, 19.342], [8.979, 5.841, 20.896], [0.208, 6.974, 22.583], [5.46, 5.56, 23.061], [5.456, 1.675, 24.548], [0.204, 8.217, 24.172], [8.971, 11.096, 20.868], [3.706, 8.218, 24.172], [1.977, 3.062, 20.652], [8.952, 9.361, 24.597], [5.307, 8.328, 20.377], [9.068, 4.626, 19.141], [1.964, 5.798, 20.823], [7.233, 7.243, 20.476], [0.206, 2.97, 24.166], [1.955, 6.918, 24.539], [3.71, 4.442, 22.774], [1.956, 1.671, 24.539], [0.204, 1.723, 22.583], [7.2, 11.133, 18.986], [7.223, 1.949, 20.498], [7.202, 8.217, 24.173], [0.243, 8.611, 18.893], [1.978, 4.508, 19.126], [1.955, 10.805, 23.067], [5.582, 9.92, 19.131], [3.621, 7.178, 20.435], [1.956, 8.378, 20.842], [8.923, 3.138, 20.562], [7.076, 3.261, 18.786], [8.893, 10.154, 17.118], [3.714, 1.723, 22.585], [1.956, 9.361, 24.595], [3.702, 1.909, 20.445], [6.696, 7.124, 15.375], [7.203, 1.723, 22.586], [0.208, 4.443, 22.772], [5.453, 9.364, 24.601], [1.96, 5.557, 23.061], [8.956, 6.92, 24.541], [5.458, 4.117, 24.587], [2.69, 2.974, 12.51], [5.184, 7.25, 13.953], [3.84, 3.489, 15.486], [7.281, 8.581, 18.893], [5.65, 9.74, 17.07], [2.006, 7.005, 16.806], [2.018, 4.951, 17.076], [1.882, 1.4, 14.471], [10.477, 2.054, 16.404], [3.276, 10.013, 15.658], [5.748, 7.066, 17.22], [7.242, 10.619, 15.982], [3.68, 10.895, 18.994], [7.202, 5.834, 19.047], [9.043, 5.967, 14.523], [8.569, 4.325, 17.062]]}, "run_times": ["melt and quench of 2 cells with the learned potential PET-MAD, 64 runs (160 atoms): 1,852 to 6,949 s each on 4 vCPUs (AMD EPYC, Intel Xeon).", "r²SCAN relaxation, 125 runs (160 atoms): 99 to 931 s each on 16 vCPUs (AMD EPYC, Intel Xeon).", "HSE06 single point, 3 runs (160 atoms): 389 to 431 s each on 16 vCPUs (AMD EPYC)."]}